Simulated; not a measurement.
{"material": "amorphous P₀.₆Hf₀.₄O₂.₃ on 4H-SiC", "family": "amorphous insulators on GaN and silicon carbide", "design": {"channel": "4H-SiC", "host": "P", "guest": "Hf", "share": 0.4, "nitrogen": 0}, "what": "band alignment of amorphous P₀.₆Hf₀.₄O₂.₃ on 4H-SiC(0001)", "method": "The line-up is the mean of 10 stacks in r²SCAN, and the insulator's edges are the median of 6 vibrating cells in dielectric-dependent PBE0. All were quenched with the learned potential PET-MAD. The channel's edges are HSE06's, with spin–orbit coupling. The code is our DFT code, but for the channel's lattice and spin–orbit shift and the permittivity, which are VASP's. The interfaces are abrupt, with no interlayer. A stack has a gap if r²SCAN gives it over 0.3 eV at its one k-point. The others are averaged in, and the barriers are unsound if they are the majority. The optical permittivity is from r²SCAN in VASP.", "check_against_measurements": {"summary": "Barriers for holes were compared with 18 photoemission values from three groups, mostly of simple oxides on GaN. A change of insulator within one group's values was 0.63 eV off, against 1.03 eV for predicting no change, but among the metal oxides alone it was hardly better than predicting no change. Barriers for electrons failed the same check (1.6 eV off, no better than no change), and oxynitrides, the interface's own dipole and the other properties are unchecked.", "properties": {"barrier for holes": {"bar": "missed, with an error in a change of 0.63 eV, where 0.5 was allowed and predicting no change gives 1.03", "least_change_taken_as_resolved": "0.65 eV"}}, "failed": {"barrier for electrons": "an error in a change of 1.63 eV, against a bar of 0.50 and 1.60 for predicting no change"}}, "known_limit": "Against 12 measured cases on GaN and SiC, ten of this method's conduction edges were within about 0.8 eV, as often high as low. MgO's was about 3 eV too low, and that of an oxide of Al and Ti 1.5 eV too high. So a change in the barrier for electrons between insulators was no better than predicting none.", "caveats": ["By our own rule, a cell is partly crystallised if its cations' strongest Bragg peak is over half a perfect crystal's. Glassy ones have 0.15 to 0.4 of it, and some lie between.", "The hybrid's gaps of these glasses can miss those of real films by about 2 eV either way. Silica's is 9.9 eV against a measured 8.9 (Afanas'ev and Stesmans, 2000), and MgO's barriers on GaN are 2.3 eV for holes and 0.1 for electrons, against a measured 1.2 and 2.8 (Supardan and colleagues, 2019)."], "percent_of_stacks_with_a_gap": 80.0, "channel_gap_ev": 3.137, "values": {"electron_barrier_ev": 2.921, "hole_barrier_ev": 2.446, "insulator_gap_ev": 8.503, "density_g_cm3": 4.123, "optical_permittivity": 2.572}, "standard_errors_of_sampling": {"electron_barrier_ev": 0.244, "hole_barrier_ev": 0.245, "insulator_gap_ev": 0.126, "density_g_cm3": 0.09, "optical_permittivity": 0.033}, "partly_crystallised_but_counted_with_the_rest": {"stacks": "0 of 10", "cells_of_the_glass": "0 of 6"}, "definitions": "The barrier for holes is the channel's valence edge less the insulator's, and that for electrons is the insulator's conduction edge less the channel's. By our own rule, the glass's valence edge passes over one filled level for every 20 anions, which in oxides usually puts it 0.2 to 0.7 eV under the highest, and with nitrogen can put it further. Its conduction edge passes over up to as many empty levels that are spread over fewer than ten atoms.", "run_times": ["r²SCAN and HSE06 on the channel's crystal in our DFT code (8 atoms): 8 s on 16 vCPUs (Intel Xeon).", "melt, quench and vibrations of the glass with PET-MAD, 6 runs (99 atoms): 1,644 to 2,021 s each on 4 vCPUs (AMD EPYC).", "r²SCAN relaxation of the glass in our DFT code, 6 runs (99 atoms): 142 to 767 s each on 16 vCPUs (AMD EPYC, Intel Xeon).", "levels of the glass in our DFT code, once with HSE06 and twice with dielectric-dependent PBE0, 6 runs (99 atoms): 315 to 812 s each on 16 vCPUs (AMD EPYC, Intel Xeon).", "melt and quench of the insulator on the channel with PET-MAD, 10 runs (279 atoms): 966 to 2,751 s each on 16 vCPUs (AMD EPYC, Intel Xeon).", "r²SCAN relaxation of the stack in our DFT code, 10 runs (375 atoms): 264 to 653 s each on 16 vCPUs (AMD EPYC, Intel Xeon)."]}